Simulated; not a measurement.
{"formula": "MnFe2Sn3", "space_group": "Cmmm", "property": "Mössbauer parameters", "of": {"nucleus": "119Sn"}, "method": {"name": "r²SCAN", "program": "dft", "known_error": "In our tests its isomer shifts missed 27 measured ones by 0.12 mm/s on average, and its splittings were typically a quarter off, and too large for tin(II)."}, "notes": ["The parameters are for atoms at rest. Velocities are for the γ ray of 23.87 keV. The splitting has the sign of eQVzz, for the excited level's tabulated quadrupole moment Q of −132 mb (Stone, IAEA, INDC(NDS)-0833, 2021). A site's number counts its element's sites in the structure's order.", "The hyperfine field rests on the calculated magnetic order, leaves out its orbital and dipolar parts, and isn't given as a value. At Sb in Pd₂MnSb it was 15% too large (Phys. Rev. C 13, OSTI 7362589).", "The isomer shift is against CaSnO₃ or SnO₂, from the density at the nucleus by a straight line that is fitted to the measured shifts of 27 sites. How well it ranks similar crystals hasn't been tested.", "Spin–orbit coupling is left out, which can move the gradients at and beside Sn. In our tests it moved some heavy elements' by next to nothing, and Bi's in Bi₂Se₃ by over half.", "The gradients are those of the magnetic state, whose order, uneven filling of the orbitals or slight distortion can give a site a gradient or an asymmetry that the structure's symmetry forbids.", "The remaining notes are on the crystal's structure and ground state.", "r²SCAN puts the magnetic metals Cr, Fe and Co too low in energy beside many of their compounds, so one that has been made can seem unstable, most of all where that element is among its competing phases. r²SCAN puts grey tin, the reference for Sn, about 0.1 eV per atom too far below white tin, the metal (against the real difference in Mehl et al., arXiv:2010.07168). So a metal's formation energy can be about 0.1 eV too high for each Sn atom, as our fit to measured intermetallics also finds, with a wide scatter. That changes its energy above the hull only where elemental Sn is a competing phase.", "r²SCAN can give a metal moments that are too large, or that the real one lacks, and can choose the wrong order."], "structure": {"cell": {"a": 5.326, "b": 9.321, "c": 4.519}, "sites": [["Mn", "2a", 0, 0, 0], ["Fe", "4e", 0.25, 0.25, 0], ["Sn", "2b", 0.5, 0, 0], ["Sn", "4j", 0, 0.1681, 0.5]], "relaxed_in": "r²SCAN", "starting_structure": "a calculated one from the Open Quantum Materials Database"}, "values": {"sites": {"Sn1": {"isomer_shift_mm_per_s": 2.04, "quadrupole_splitting_mm_per_s": -3.46, "Vzz_1e21_V_per_m2": 41.6, "asymmetry": 0.17, "Vzz_axis": "along c", "contact_hyperfine_field_T": null}, "Sn2": {"isomer_shift_mm_per_s": 1.82, "quadrupole_splitting_mm_per_s": 1.78, "Vzz_1e21_V_per_m2": -21.5, "asymmetry": 0.09, "Vzz_axis": "along c", "contact_hyperfine_field_T": null}}, "mean_isomer_shift_mm_per_s": 1.89}, "ground_state": {"method": "r²SCAN", "program": "dft", "energy_above_hull_meV_per_atom": 40, "magnetic_order": "ferromagnetic"}, "notes_on_the_results": {"notes": ["At Sn1 the calculation gives a contact hyperfine field of +10.7 T, counted as positive along the crystal's net spin moment.", "At Sn2 the calculation gives a contact hyperfine field of −16.5 T, counted as positive along the crystal's net spin moment.", "By Löwdin's projections, Sn1's valence shell holds 1.58 s and 2.87 p electrons, of which the p orbital along the axis of Vzz holds 0.66 electrons, and the two across it 1.11 each on average; Sn2's valence shell holds 1.47 s and 2.94 p electrons, of which the p orbital along the axis of Vzz holds 1.17 electrons, and the two across it 0.88 each on average. These counts move charge from anions to cations, so they compare only between sites with like neighbours, and to about 0.03 electron. In our tests such counts followed large changes of a gradient, but not always those of about 10%. In a few test crystals an s electron was worth about +3.6 mm/s of shift, and a p electron −0.4."]}, "run_times": {"this_property": ["r²SCAN single point with electric field gradients, 2 runs (6 atoms, spin-polarised): 42 s (1,728 k-points) and 80 s (3,840 k-points) on 16 vCPUs (AMD EPYC).", "r²SCAN single point (6 atoms, 768 k-points, spin-polarised): 80 s on 4 vCPUs (AMD EPYC).", "Together these used 38 vCPU-minutes."]}}